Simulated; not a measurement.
{"series": "Loss of tBu from Te(tBu)Z as a radical, in the gas", "what_changes": "the ligand Z, which stays", "about": "These values are gathered from the members' own records, and the series may have further members that aren't given here. A pair of members is compared in the methods that have both. The methods disagree on it if two put it in opposite orders, each by more than any stated margin, and it's otherwise too close to tell if one is within that margin. Signs are counted likewise. A percentage is null where the mean size is within the margin. Agreement between methods doesn't show that they're right.", "quantities": [{"quantity": "the reaction's enthalpy at 298 K, in kJ/mol", "methods_and_checks": ["Single points, in Gaussian bases, on PBE0-D3(BJ) structures, with shared vibrational and spin–orbit terms. CCSD(T) is in a triple-zeta basis, with MP2's correction to quadruple zeta. A member may never have been made. The check that follows covers only the members that are marked as within it. On 36 measured main-group bond enthalpies (nearly all to H, halogens or alkyls, and none of them to Ga or In), ωB97M-V is off by a mean of 10 kJ/mol (3.1%), and passes the marks that were set beforehand."], "members": [{"member": "TeH(tBu) (Z = H)", "note": "It's within the check. TeH has a degenerate ground state, whose spin–orbit lowering (about 22 kJ/mol to first order) is treated only roughly, and may be missed in part or wholly. Every method shares that error.", "ωB97M-V": 192.2, "PBE0-D3(BJ)": 187.6, "r²SCAN-D4": 172.6, "ωB97M(2)": 207.7, "CCSD(T)": 207.0}, {"member": "TeMe(tBu) (Z = Me)", "note": "It's within the check. TeMe has a degenerate ground state, whose spin–orbit lowering (about 22 kJ/mol to first order) is treated only roughly, and may be missed in part or wholly. Every method shares that error.", "ωB97M-V": 191.7, "PBE0-D3(BJ)": 185.6, "r²SCAN-D4": 170.2, "ωB97M(2)": 207.2, "CCSD(T)": 206.9}, {"member": "Te(tBu)2 (Z = tBu, tert-butyl)", "note": "It's within the check. Te(tBu) has a degenerate ground state, whose spin–orbit lowering (about 22 kJ/mol to first order) is treated only roughly, and may be missed in part or wholly. Every method shares that error.", "ωB97M-V": 187.0, "PBE0-D3(BJ)": 179.8, "r²SCAN-D4": 164.0, "ωB97M(2)": 201.9, "CCSD(T)": 201.4}, {"member": "Te(tBu)Cl (Z = Cl)", "note": "It's within the check. TeCl has a degenerate ground state, whose spin–orbit lowering (about 22 kJ/mol to first order) is treated only roughly, and may be missed in part or wholly. Every method shares that error.", "ωB97M-V": 199.1, "PBE0-D3(BJ)": 193.1, "r²SCAN-D4": 177.7, "ωB97M(2)": 214.5, "CCSD(T)": 214.1}], "agreement": {"margin": 4.0, "all methods": {"on_each_member's_sign": {"agree": 4, "disagree": 0}, "on_each_pair's_order": {"agree": 5, "disagree": 0, "too_close_to_tell": 1}}, "PBE0-D3(BJ) against ωB97M-V": {"on_each_member's_sign": {"agree": 4, "disagree": 0}, "on_each_pair's_order": {"agree": 5, "disagree": 0, "too_close_to_tell": 1}, "mean_difference": -5.97, "mean_absolute_difference_as_percent_of_the_mean_size": 3.1, "mean_absolute_difference_in_changes_between_members_as_percent_of_their_mean_size": 21.5}, "r²SCAN-D4 against ωB97M-V": {"on_each_member's_sign": {"agree": 4, "disagree": 0}, "on_each_pair's_order": {"agree": 5, "disagree": 0, "too_close_to_tell": 1}, "mean_difference": -21.4, "mean_absolute_difference_as_percent_of_the_mean_size": 11.1, "mean_absolute_difference_in_changes_between_members_as_percent_of_their_mean_size": 28.0}, "ωB97M(2) against ωB97M-V": {"on_each_member's_sign": {"agree": 4, "disagree": 0}, "on_each_pair's_order": {"agree": 5, "disagree": 0, "too_close_to_tell": 1}, "mean_difference": 15.3, "mean_absolute_difference_as_percent_of_the_mean_size": 8.0, "mean_absolute_difference_in_changes_between_members_as_percent_of_their_mean_size": 5.2}, "CCSD(T) against ωB97M-V": {"on_each_member's_sign": {"agree": 4, "disagree": 0}, "on_each_pair's_order": {"agree": 5, "disagree": 0, "too_close_to_tell": 1}, "mean_difference": 14.9, "mean_absolute_difference_as_percent_of_the_mean_size": 7.7, "mean_absolute_difference_in_changes_between_members_as_percent_of_their_mean_size": 7.1}}}, {"quantity": "the length of the bond that breaks, in Å", "methods_and_checks": ["Relaxed in PBE0-D3(BJ), in the DFT code. On 33 measured gas-phase bond lengths, PBE0-D3(BJ) is off by a mean of 0.009 Å (0.5%), and passes the marks that were set beforehand."], "members": [{"member": "TeH(tBu) (Z = H)", "PBE0-D3(BJ)": 2.189}, {"member": "TeMe(tBu) (Z = Me)", "PBE0-D3(BJ)": 2.185}, {"member": "Te(tBu)2 (Z = tBu, tert-butyl)", "PBE0-D3(BJ)": 2.193}, {"member": "Te(tBu)Cl (Z = Cl)", "PBE0-D3(BJ)": 2.18}]}]}